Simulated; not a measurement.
{"formula": "FeGaF5", "space_group": "C2/m", "property": "band gap and magnetic moments under pressure", "method": {"name": "r²SCAN+U (U = 2.5 eV on Fe), from cells of slightly less and more volume with the shape and atoms relaxed, at 0 K", "program": "dft", "known_error": "In our tests of r²SCAN on nine mostly stiff crystals without moments, the gap's dE/d ln V was on average 1.0 eV from the measured one and its dE/dP 7 meV per GPa, though a soft crystal's error per GPa can be many times that, and those tests say nothing of a magnet's slopes."}, "notes": ["The remaining notes are on the crystal's structure and ground state.", "In our tests on five chlorides and bromides, the gap in r²SCAN with a U was up to 1.5 eV too narrow. We have tested no fluoride, whose gap may be several eV too narrow.", "r²SCAN+U can choose the wrong magnetic order, or give one to a crystal that really has none.", "With a U, an order of the d orbitals can distort a crystal far more than it really does."], "values": {"gap_slope_with_pressure_meV_per_GPa": null, "gap_slope_with_log_volume_eV": null, "least_direct_gap_slope_with_log_volume_eV": null, "log_moment_slope_with_log_volume": null, "hydrostatic_bulk_modulus_GPa": null}, "structure": {"cell": {"a": 9.65, "b": 3.709, "c": 6.259, "beta": 128.48}, "sites": [["Fe", "2a", 0, 0, 0], ["Ga", "2d", 0, 0.5, 0.5], ["F", "2c", 0, 0, 0.5], ["F", "4i", 0.2525, 0, 0.2934], ["F", "4i", 0.4752, 0, 0.1754]], "relaxed_in": "r²SCAN+U (U = 2.5 eV on Fe)", "starting_structure": "a calculated one from the Alexandria database"}, "ground_state": {"method": "r²SCAN+U", "program": "dft", "energy_above_hull_meV_per_atom": 27, "band_gap_eV": 3.1, "magnetic_order": "antiferromagnetic"}, "notes_on_the_results": {"notes": ["Under pressure the structure rearranges, with atoms moving by up to 0.14 Å, so the numbers that follow may be far off, and don't count as results. With 2% less and more volume (steps of 0.02 in ln V), and the shape and atoms relaxed, in the same magnetic order, the pressure changes by +0.89 and −0.82 GPa, which is a bulk modulus of 42.8 GPa. Each 1% of volume changes a by 0.85%, b by 0.09% and c by 0.39%, and the angles too. The r²SCAN+U gap changes by +19 meV when squeezed and by −20 meV when stretched, so dE/d ln V is −0.96 eV and dE/dP is 22.5 meV per GPa. The gap stays direct, so the least direct gap has nearly the same slope. The integral of the spin density's size, which is 0.57 μB per atom, changes by −0.01% when squeezed and by +0.01% when stretched, so d ln m/d ln V is 0.00.", "The remaining notes are on the crystal's structure and ground state.", "The crystal's relaxation began in space group C2/c with 14 atoms in the primitive cell, and ended within 0.03 Å of the higher symmetry of space group C2/m."]}, "run_times": {"this_property": ["r²SCAN+U relaxation in a fixed cell, 11 runs (28 atoms, 120 k-points, spin-polarised): from 46 s to 2.5 min (both of those: 4 steps) on 16 vCPUs, summing to 18 min.", "r²SCAN+U single point, 2 runs (14 atoms, spin-polarised): 17 s (240 k-points) and 35 s (245 k-points) on 16 vCPUs (Intel Xeon).", "r²SCAN+U single point with band energies, 3 runs (14 atoms, bands at 106 k-points, spin-polarised): from 30 s (240 k-points) to 37 s (245 k-points) on 16 vCPUs (Intel Xeon), summing to 97 s.", "Together these used 5.5 vCPU-hours."]}}